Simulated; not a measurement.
{"formula": "DyCuGe", "space_group": "P6_3mc", "property": "sound speeds, the Debye temperature, and rough estimates of the thermal conductivity", "method": {"name": "Christoffel's equation for sound, starting from the crystal as relaxed in rev-vdW-DF2", "program": "VASP 6.6.1", "run_in": "rev-vdW-DF2", "by_quantity": ["Debye temperature, longitudinal speed of sound, transverse speed of sound: rev-vdW-DF2, from the elastic constants"], "in_general": "The elastic constants, from strained cells in the ground state's own method, give the speeds and the Debye temperature. Cahill's model gives the conductivity of a glass, and Slack's formula a rough one for the crystal, with no scattering calculated and the anharmonicity guessed from Poisson's ratio. In our test on 51 measured crystals, with r²SCAN's elastic constants, Slack's was typically off by a factor of 2.6, either way. The ground state's own program gives the stresses. Our own scripts fit the elastic constants to them, and apply the published formulas.", "caveats": ["Our PAW files hold the 4f electrons of Dy in the core, as those of a trivalent ion, so its 4f moments and levels are left out unless a method treats that shell by name."]}, "structure": {"cell": {"a": 4.238, "c": 7.173}, "sites": [["Dy", "2a", 0, 0, 0], ["Cu", "2b", "1/3", "2/3", 0.217], ["Ge", "2b", "1/3", "2/3", 0.7744]], "relaxed_in": "rev-vdW-DF2", "starting_structure": "a calculated one from the Materials Project"}, "values": {"longitudinal_sound_speed_of_a_polycrystal_in_km/s": 4.41, "shear_sound_speed_of_a_polycrystal_in_km/s": 2.57, "Debye_mean_of_the_sound_speeds_in_km/s": 2.83, "highest_sound_speed_in_any_direction_in_km/s": 4.7, "lowest_sound_speed_in_any_direction_in_km/s": 2.06, "acoustic_impedance_of_a_polycrystal_in_MRayl": 39.2, "Debye_temperature_from_the_elastic_constants_in_K": 318, "least_lattice_thermal_conductivity_at_300_K_by_Cahill's_model_in_W/(m_K)": 0.71, "lattice_thermal_conductivity_at_300_K_by_Slack's_formula_in_W/(m_K)": null}, "notes_on_the_results": {"notes": ["Sound, from the elastic constants by VASP's rev-vdW-DF2: in a polycrystal 4.41 km/s lengthwise and 2.57 in shear, from a bulk modulus of 94.4 GPa, a shear modulus of 58.8 GPa and a density of 8.89 g/cm³. Its acoustic impedance is 39.2 MRayl.", "The three waves' speeds in km/s are 4.67, 2.88 and 2.67 along a; 3.44, 2.88 and 2.88 along c. Over all directions they range from 2.06 to 4.70.", "Debye temperature: 318 K, from a mean speed of 2.83 km/s, which is over the single crystal's directions and weights the slowest waves most.", "Cahill's model gives 0.71 W/(m K) at 300 K for the conductivity that its lattice would have as a glass, which is roughly the least that it could have.", "In rev-vdW-DF2 it is a metal, whose electrons carry and scatter heat, so Slack's estimate is left out."]}, "run_times": {"this_calculation": ["The learned potential PET-OMat, finite-difference Hessian to precondition DFT's relaxation, 4 runs (6 atoms): 9 to 13 s each on 4 vCPUs (Intel Xeon), summing to 44 s.", "VASP, rev-vdW-DF2 relaxation in a fixed cell for the elastic constants, 4 runs (6 atoms, 2,560 k-points): from 6.1 min to 31 min (both of those: 3 steps) on 16 vCPUs, summing to 61 min.", "Together these used 16 vCPU-hours."]}}